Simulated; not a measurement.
{"formula": "UB4O8", "space_group": "C2/c", "property": "electronic permittivity and Born charges", "method": {"name": "HSE06 perturbation theory, with the ions held, on the structure from r²SCAN+U (U = 1 eV on uranium), in its magnetic order", "program": "dft", "known_error": "In our tests of HSE06 on 15 magnetic insulators, beside four in which it gave no value or didn't finish, the electronic permittivity was typically 6% from the measured one, and no crystal's mean error was much over 10%, except in two compounds of Eu, whose values were 20 and 51% too high."}, "notes": ["The indices and the reflectance, at normal incidence, hold well below the gap and above the vibrations, and the polarisability is by Clausius and Mossotti's relation. A single permittivity is a mean over directions, and the single index and the reflectance follow from the mean electronic permittivity. The principal indices are listed lowest first, and the birefringence is their spread.", "Tensors have x along a and y in the plane of a and b, and a Born tensor is that of the atom at its site's listed position, with a row for each direction of the field. An element's sites are numbered in the structure's order.", "The structure's stability wasn't tested in HSE06.", "The values leave out spin–orbit coupling.", "The remaining notes are on the crystal's structure and ground state.", "The ground state's moments on uranium are the spins alone, without the orbital moments that spin–orbit coupling brings. The real moments on uranium, and their order, may be quite different, or they may vanish.", "In our tests on UO₂, CeO₂ and CeF₃, the gap in r²SCAN+U was about 1 to 3 eV too narrow (against the measured gaps in Chen and Kaltsoyannis, J. Phys. Chem. C 126, 11426, 2022; Lukens et al., Chemical Science, 2023; and Itoh et al., Journal of Luminescence, 2009).", "r²SCAN+U can choose the wrong magnetic order, or give one to a crystal that really has none."], "caution": "Some of these results are doubtful; see the notes after them.", "values": {"electronic_permittivity": 3.64, "refractive_index": 1.91, "principal_refractive_indices": [1.883, 1.886, 1.954], "birefringence": 0.071, "reflectance_below_the_gap": 0.097, "electronic_polarisability_Å3_per_formula_unit": 12.4, "electronic_permittivity_tensor": [[3.58, 0, -0.07], [0, 3.54, 0], [-0.07, 0, 3.8]], "born_charges_e": [{"site": "U", "mean": 5.45, "tensor": [[5.11, 0, -0.82], [0, 4.86, 0], [-0.56, 0, 6.39]]}, {"site": "B1", "mean": 2.53, "tensor": [[2.53, -0.16, 0.25], [0.24, 2.6, 0.09], [0.1, 0.03, 2.48]]}, {"site": "B2", "mean": 2.72, "tensor": [[3.04, -0.15, 0.18], [0.04, 2.5, -0.07], [-0.08, -0.02, 2.61]]}, {"site": "O1", "mean": -2.24, "tensor": [[-2.35, -0.21, 0.7], [-0.42, -1.88, -0.22], [0.7, -0.43, -2.5]]}, {"site": "O2", "mean": -1.95, "tensor": [[-2.44, -0.17, 0.55], [-0.25, -1.42, -0.21], [0.61, -0.29, -1.99]]}, {"site": "O3", "mean": -1.89, "tensor": [[-1.39, 0.03, -0.47], [-0.03, -2.25, 0.27], [-0.43, 0.3, -2.04]]}, {"site": "O4", "mean": -1.89, "tensor": [[-1.94, -0.36, -0.79], [-0.37, -1.98, 0.15], [-0.61, 0.25, -1.76]]}]}, "structure": {"cell": {"a": 15.898, "b": 4.222, "c": 7.264, "beta": 114.11}, "sites": [["U", "4e", 0, 0.1632, 0.25], ["B", "8f", 0.1402, 0.3129, 0.9959], ["B", "8f", 0.1951, 0.1963, 0.7047], ["O", "8f", 0.0519, 0.231, 0.9967], ["O", "8f", 0.132, 0.1953, 0.8015], ["O", "8f", 0.1547, 0.3493, 0.5109], ["O", "8f", 0.2164, 0.1455, 0.1691]], "relaxed_in": "r²SCAN+U (U = 1 eV on uranium)", "starting_structure": "a calculated one from the Materials Project"}, "ground_state": {"method": "r²SCAN+U", "program": "dft", "energy_above_hull_meV_per_atom": 0, "magnetic_order": "ferromagnetic", "kind_of_order_is_decided_in_this_method": false}, "notes_on_the_results": {"notes": ["Where the gap without exact exchange is narrow or closed, as it is here, HSE06's electronic permittivity can be far off.", "The remaining notes are on the crystal's structure and ground state.", "The magnetic order is undecided, since the lowest states are too close to rank with confidence.", "The gap depends on the order: in r²SCAN+U and on the same k-points, another state, with opposed spins and no net moment, has a gap that is 0.46 eV wider."]}, "run_times": {"this_property": ["HSE06 single point (26 atoms, 45 k-points, spin-polarised): 5.1 min on 16 vCPUs (Intel Xeon).", "HSE06 DFPT permittivity and Born charges with their ground state (26 atoms, 45 k-points, spin-polarised): 40 min on 32 vCPUs (Intel Xeon).", "Together these used 23 vCPU-hours."]}}